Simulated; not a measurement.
{"formula": "BiMgF5", "space_group": "P2_1/c", "property": "Bader charges", "method": {"name": "r²SCAN, with Bader's analysis of the density", "program": "our DFT code", "known_error": "In our tests on over 100 crystals, our DFT code's and VASP's mean charges of an element differed by 0.01 e in the median, and by about 0.3 e at most, in perchlorates, where our DFT code's match a calculation with all the electrons."}, "notes": ["A Bader charge is not an oxidation state: in a salt it's usually smaller, and in an alloy it also counts how the atoms share the space.", "Our own script averages the atoms' charges, and gives any maximum of the density on a bond between two like atoms of a non-metal or metalloid to those atoms.", "The values leave out spin–orbit coupling.", "The remaining notes are on the crystal's structure and ground state.", "Without spin–orbit coupling, the gap in r²SCAN of a compound of Pb, Bi or Po can be far wider than the real one, as it is in PbTe and Bi₂Te₃.", "With spin–orbit coupling a gap in r²SCAN is usually too narrow, so it needn't be nearer the real one than the gap without."], "values": {"mean_charges_e": {"Bi": 2.27, "Mg": 1.8, "F": -0.81}, "mean_basin_volumes_Å3": {"Bi": 18.8, "Mg": 4.5, "F": 14.8}}, "structure": {"cell": {"a": 4.926, "b": 9.807, "c": 8.153, "beta": 95.11}, "sites": [["Bi", "4e", 0.0495, 0.2406, 0.3997], ["Mg", "4e", 0.4518, 0.508, 0.3065], ["F", "4e", 0.1298, 0.6292, 0.3277], ["F", "4e", 0.2299, 0.1483, 0.6998], ["F", "4e", 0.234, 0.6071, 0.7003], ["F", "4e", 0.3455, 0.1028, 0.0027], ["F", "4e", 0.443, 0.1257, 0.3679]], "relaxed_in": "r²SCAN", "starting_structure": "a calculated one from the Alexandria database"}, "ground_state": {"method": "r²SCAN", "program": "our DFT code", "energy_above_hull_meV_per_atom": 69, "magnetic_order": "none"}, "notes_on_the_results": {"notes": ["The remaining notes are on the crystal's structure and ground state.", "Another structure of this formula, one from the Materials Project in space group C2/c, lies 8 meV per atom below the crystal."]}, "run_times": {"this_property": ["Our DFT code, r²SCAN single point with Bader charges (28 atoms, 108 k-points): 15 s on 16 vCPUs (Intel Xeon)."]}}